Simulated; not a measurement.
{"formula": "BeSiAs2", "space_group": "I-42d", "property": "point defect", "of": {"defect": "Si on Be's site"}, "method": {"name": "HSE06 supercell at one k-point, with the atoms held where r²SCAN left them after a search in PBEsol, and corrected for its size", "program": "VASP 6.6.1, with our DFT code for the band gap and the permittivities, and pydefect 0.10.1 for the correction", "known_error": "This sort of defect wasn't checked systematically, but donors' levels deeper than 0.1 eV were 0.3 eV from measured ones on average, and anion vacancies' 0.5 eV."}, "notes": ["Charges from +2 to 0 were calculated, in a supercell of 48 atoms whose images lie 10.0 Å apart. There, at one mean-value k-point, away from Γ, VASP relaxed eight defect structures with PBEsol, and then, with r²SCAN, the best at each charge that the defect held. A relaxation stops, often at its first step in the second functional, once it is predicted to gain under 4 meV more in the first or 8 meV in the second, and that gain is counted. One that runs out of steps may have up to 50 meV left. The size correction (after Kumagai and Oba) uses a static permittivity of 10.5 to 10.8 by axis.", "Only the nearest neighbours are listed, so longer bonds may be left out.", "The remaining notes are on the crystal's structure and ground state.", "The gap in r²SCAN is typically 20 to 30% too narrow, by our tests."], "caution": "Some of these results are doubtful; see the notes after them.", "structure": {"cell": {"a": 5.334, "c": 10.646}, "sites": [["Be", "4a", 0, 0, 0], ["Si", "4b", 0, 0, 0.5], ["As", "8d", 0.2331, 0.25, 0.125]], "relaxed_in": "r²SCAN", "starting_structure": "a calculated one from the Materials Project"}, "values": {"host_band_gap_eV": 1.66, "stable_charges": [2, 1, 0], "further_charges_may_be_stable": true, "transition_levels": [{"charges": "+2/+1", "above_valence_band_eV": null, "below_conduction_band_eV": null}, {"charges": "+1/0", "above_valence_band_eV": null, "below_conduction_band_eV": null}]}, "ground_state": {"method": "r²SCAN", "program": "our DFT code", "energy_above_hull_meV_per_atom": 0, "magnetic_order": "none"}, "notes_on_the_results": {"notes": ["VASP then ran HSE06 on three of the defect's structures and on the perfect cell, with the atoms held. Those are the states that were stable in r²SCAN or might become so, and the hybrid hasn't tested any other charge. The valence-band top is the perfect cell's highest level, moved by r²SCAN's step from its k-point to the true top, and the gap of 1.7 eV is HSE06's by our DFT code.", "A carrier is widely spread in the hybrid. In so small a cell its exchange with itself and the size correction then make its level too deep, so that isn't settled.", "As the Fermi level rises through the gap, the defect's charge goes from +2 to +1, then 0. (+2/+1) isn't settled, and came out 1.30 eV above the valence-band top and 0.36 eV below the conduction-band bottom. (+1/0) isn't settled, and came out 1.52 eV above the valence-band top and 0.14 eV below the conduction-band bottom. No negative state was found to be stable in the gap.", "Counting from the valence-band top, the study from r²SCAN's energies, in the same gap, has (+2/+1) at 1.33 eV; (+1/0) at 1.41 eV.", "At a charge of +2, it has 4 As at 2.36 Å, where Be had 4 As at 2.26 Å. At a charge of +1, with one unpaired electron and 36% of the atoms' spin on one Si and one As, it has 4 As at 2.36 to 2.39 Å, where Be had 4 As at 2.26 Å. At a charge of 0, it has 3 As at 2.36 Å and 2 Si at 2.78 Å, where Be had 4 As at 2.26 Å (of which 1 As is now 3.49 Å away), and lies 1.3 Å off the site.", "At a charge of +1 a carrier has a wide orbital, which in so small a cell gains up to 0.14 eV too much by exchange with itself, so it may be bound that much less.", "No run was made at a negative charge, since the search stops where PBEsol shows no level of the defect's own for more electrons, so such a state isn't ruled out."]}, "run_times": {"this_property": ["Our DFT code, r²SCAN single point (8 atoms, 75 k-points): 7 s on 4 vCPUs (AMD EPYC).", "Our DFT code, HSE06 single point with band energies (8 atoms, 5×5×5 k-mesh, bands at 2 k-points): 38 s on 16 vCPUs (AMD EPYC).", "Our DFT code, r²SCAN single point with band energies (8 atoms, 147 k-points, bands at 4 k-points): 8 s on 4 vCPUs (AMD EPYC).", "Our DFT code, r²SCAN DFPT Γ-point phonons, permittivity and Born charges with their ground state (8 atoms, 147 k-points, further k-points of its own for the field's response): 25 s on 16 vCPUs (AMD EPYC).", "pydefect, finite-size charge corrections, 9 runs: 2 to 4 s each on 4 vCPUs, summing to 22 s.", "Its runs, timed or not, include those on the perfect crystal, and the semilocal search for the defect's structures."]}}